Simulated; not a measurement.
{"formula": "ZrCu3Si2", "space_group": "C2/m", "property": "electric field gradients and quadrupole couplings", "method": {"name": "r²SCAN", "program": "dft", "known_error": "In our tests on 74 crystals, 83 quadrupole couplings of various elements lay typically 10% from the measured ones, and within 25% four times in five, though small ones can be far off."}, "notes": ["The gradients are for atoms at rest. Vzz is the tensor's principal value of largest size. A coupling is the size of eQVzz/h, for the isotope's tabulated quadrupole moment Q (Stone, IAEA, INDC(NDS)-0833, 2021). A site's number counts its element's sites in the structure's order."], "caution": "Some of these results are doubtful; see the notes after them.", "values": {"sites": {"Zr": {"Vzz_1e21_V_per_m2": 2.56, "asymmetry": 0.3, "isotope": "91Zr", "quadrupole_coupling_size_MHz": 10.9, "highest_NQR_line_MHz": 3.21}, "Cu1": {"Vzz_1e21_V_per_m2": -0.89, "asymmetry": 0.25, "Vzz_axis": "at 55° to its shortest bond (to Si)", "isotope": "63Cu", "quadrupole_coupling_size_MHz": 4.71, "highest_NQR_line_MHz": 2.38}, "Cu2": {"Vzz_1e21_V_per_m2": 0.9, "asymmetry": 0.23, "Vzz_axis": "at 23° to its shortest bond (to Si)", "isotope": "63Cu", "quadrupole_coupling_size_MHz": 4.78, "highest_NQR_line_MHz": 2.41}, "Cu3": {"Vzz_1e21_V_per_m2": -1.89, "asymmetry": 0.81, "Vzz_axis": "towards a neighbouring Cu", "isotope": "63Cu", "quadrupole_coupling_size_MHz": 10.1, "highest_NQR_line_MHz": 5.56}, "Si1": {"Vzz_1e21_V_per_m2": -0.56, "asymmetry": 0.77}, "Si2": {"Vzz_1e21_V_per_m2": -0.75, "asymmetry": 0.66}}}, "structure": {"cell": {"a": 14.079, "b": 3.775, "c": 7.059, "beta": 116.52}, "sites": [["Zr", "4i", 0.1455, 0, 0.0634], ["Cu", "4i", 0.0422, 0, 0.3781], ["Cu", "4i", 0.3131, 0, 0.5415], ["Cu", "4i", 0.3985, 0, 0.3032], ["Si", "4i", 0.1997, 0, 0.7088], ["Si", "4i", 0.4803, 0, 0.8271]], "relaxed_in": "r²SCAN", "starting_structure": "a calculated one from the Alexandria database"}, "ground_state": {"method": "r²SCAN", "program": "dft", "energy_above_hull_meV_per_atom": 34, "magnetic_order": "none"}, "notes_on_the_results": {"notes": ["At Cu1, a coarser mesh of k-points changes the gradient by 6%.", "By Löwdin's projections, Cu1's d orbitals hold 9.72 electrons, and dxy + dx²−y² − (dxz + dyz)/2 − dz² is +0.01, with z along the axis of Vzz; Cu2's d orbitals hold 9.71 electrons, and dxy + dx²−y² − (dxz + dyz)/2 − dz² is +0.02, with z along the axis of Vzz; Cu3's d orbitals hold 9.71 electrons, and dxy + dx²−y² − (dxz + dyz)/2 − dz² is +0.02, with z along the axis of Vzz. These counts move charge from anions to cations, so they compare only between sites with like neighbours, and to about 0.03 electron. A positive imbalance makes Vzz more positive, but uneven p orbitals, which aren't counted, often outweigh it.", "At Zr, Si1 and Si2, a coarser mesh of k-points may change the gradient by up to a quarter, or by 0.04 × 10²¹ V/m² where it is small.", "Where the asymmetry is near 1, Vzz's sign and axis say little."]}, "run_times": {"this_property": ["r²SCAN single point with electric field gradients, 2 runs (12 atoms): 28 s (1,152 k-points) and 31 s (560 k-points) on 16 vCPUs (Intel Xeon).", "r²SCAN single point (12 atoms, 560 k-points): 38 s on 16 vCPUs (Intel Xeon).", "Together these used 26 vCPU-minutes."]}}